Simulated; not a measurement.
{"formula": "InCl3", "space_group": "C2/m", "property": "band gap under pressure", "method": {"name": "r²SCAN+rVV10, from cells of slightly less and more volume with the shape and atoms relaxed, at 0 K", "program": "dft", "known_error": "In our tests of r²SCAN on nine mostly stiff crystals without moments, the gap's dE/d ln V was on average 1.0 eV from the measured one and its dE/dP 7 meV per GPa, though a soft crystal's error per GPa can be many times that."}, "notes": ["Its molecules, chains or layers are only weakly bound to one another, so the modulus, and any slope per GPa, is rough.", "The remaining notes are on the crystal's structure and ground state.", "The gap of a halide in r²SCAN+rVV10 is typically 25 to 35% too narrow, by our tests."], "caution": "Some of these results are doubtful; see the notes after them.", "structure": {"cell": {"a": 6.413, "b": 11.092, "c": 6.277, "beta": 109.52}, "sites": [["In", "4g", 0, 0.1664, 0], ["Cl", "4i", 0.2269, 0, 0.2457], ["Cl", "8j", 0.2458, 0.1751, 0.758]], "relaxed_in": "r²SCAN+rVV10", "starting_structure": "a calculated one from the Materials Cloud three-dimensional crystals database, as copied in the data set Massive Atomic Diversity"}, "values": {"gap_slope_with_pressure_meV_per_GPa": -36.3, "gap_slope_with_log_volume_eV": 0.57, "least_direct_gap_slope_with_log_volume_eV": 1.09, "hydrostatic_bulk_modulus_GPa": 15.7}, "ground_state": {"method": "r²SCAN+rVV10", "program": "dft", "energy_above_hull_meV_per_atom": 0, "band_gap_eV": 4.09, "magnetic_order": "none"}, "notes_on_the_results": {"notes": ["With 2% less and more volume (steps of 0.02 in ln V), and the shape and atoms relaxed, the pressure changes by +0.34 and −0.29 GPa, which is a bulk modulus of 15.7 GPa. Each 1% of volume changes a by 0.19%, b by 0.20% and c by 0.54%, and the angles too.", "The r²SCAN+rVV10 gap changes by −12 meV when squeezed and by +10 meV when stretched, so dE/d ln V is 0.57 eV and dE/dP is −36.3 meV per GPa.", "The least direct gap changes by −23 meV when squeezed and by +21 meV when stretched, so its dE/d ln V is 1.09 eV and its dE/dP is −69.5 meV per GPa.", "A slope of under 1 eV in the volume is within the method's error, so even its sign is unsure."]}, "run_times": {"this_property": ["r²SCAN+rVV10 relaxation in a fixed cell, 7 runs (8 atoms, 192 k-points): from 6 s (1 step) to 14 s (4 steps) on 16 vCPUs (AMD EPYC), summing to 72 s.", "r²SCAN+rVV10 single point with band energies, 3 runs (8 atoms): from 9 s (36 k-points, bands at 58 k-points) to 12 s (40 k-points, bands at 52 k-points) on 4 vCPUs (AMD EPYC), summing to 32 s.", "Together these used 21 vCPU-minutes."]}}